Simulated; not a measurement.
{"formula": "MgMnO3", "space_group": "R-3", "property": "effective masses", "method": {"name": "r²SCAN+U without spin–orbit coupling or phonons, as the bare bands' conductivity masses, averaged over each edge's carriers at 300 K", "program": "The DFT code and BoltzTraP2 26.3.1"}, "notes": ["A carrier's mass is the harmonic mean over directions.", "The distance to the next band is the least at one k-point, among the states within 0.1 eV of the edge.", "A density-of-states mass is that of one band with both spins which would hold as many carriers.", "The moments are held in their order, which a real crystal may have lost at 300 K. Another order, even of nearly the same energy, can halve or double a heavy mass.", "These masses can depend strongly on the U, and with the same U two codes differed by a quarter in one of our tests. Real carriers in such a crystal may hop as small polarons, which are left out.", "Coordinates of k are in the reciprocal axes of the conventional cell.", "The remaining notes are on the crystal's structure and ground state.", "In our tests on oxides, the gap in r²SCAN with a U missed measured ones by 0.5 eV on average, and was about as often too wide as too narrow.", "r²SCAN+U can choose the wrong magnetic order, or give one to a crystal that really has none."], "caution": "Some of these results are doubtful; see the notes after them.", "structure": {"cell": {"a": 4.943, "c": 13.712}, "sites": [["Mg", "6c", 0, 0, 0.1407], ["Mn", "6c", 0, 0, 0.342], ["O", "18f", 0.0182, 0.3753, 0.9222]], "relaxed_in": "r²SCAN+U (U = 1.7 eV on Mn)", "starting_structure": "a calculated one from the Materials Project"}, "values": {"electron_mass_mₑ": 4.4, "electron_masses_by_direction_mₑ": {"in the ab plane": 4.4, "along c": 4.3}, "electron_density_of_states_mass_mₑ": 7.8, "effective_density_of_conduction_states_at_300_K_per_cm3": 5.5e+20, "conduction_bottom_at": "near k = (0.71, −0.35, 0.03)", "distance_to_the_next_conduction_band_of_its_spin_eV": 0.07, "distance_to_the_conduction_bottom_of_the_other_spin_eV": 0.66, "hole_mass_mₑ": 3.6, "hole_masses_by_direction_mₑ": {"in the ab plane": 3.0, "along c": 5.8}, "hole_density_of_states_mass_mₑ": 7.4, "effective_density_of_valence_states_at_300_K_per_cm3": 5e+20, "valence_top_at": "zone-boundary point k = (0.5, 0, 0.5)", "distance_to_the_next_valence_band_of_its_spin_eV": 0.11, "distance_to_the_valence_top_of_the_other_spin_eV": 0.41}, "ground_state": {"method": "r²SCAN+U", "program": "dft", "energy_above_hull_meV_per_atom": 0, "magnetic_order": "ferromagnetic"}, "notes_on_the_results": {"notes": ["The remaining notes are on the crystal's structure and ground state.", "Learned potentials relaxed some other structures of this formula and put them higher, and DFT didn't calculate them, so one may still be lower."], "on_the_method": {"known_error": "We have no test on magnets or on bands as narrow as its electrons' and holes', whose masses depend strongly on the functional and the U, and whose real carriers often hop as small polarons."}}, "run_times": {"this_property": ["r²SCAN+U single point with band energies, 6 runs (10 atoms, 8×8×8 k-mesh, spin-polarised): from 12 s (bands at 114 k-points) to 23 s (bands at 320 k-points) on 16 vCPUs (AMD EPYC), summing to 99 s.", "BoltzTraP2, band interpolation and Boltzmann transport (10 atoms, 7 bands, 647 irreducible k-points): 14 s on 4 vCPUs (AMD EPYC).", "Together these used 27 vCPU-minutes."]}}